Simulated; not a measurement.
{"formula": "AgV4S8", "space_group": "F-43m", "property": "orbital make-up of the electronic states", "method": {"name": "r²SCAN, with Löwdin's projections of the states", "program": "our DFT code", "known_error": "In our tests on 61 crystals, our DFT code and VASP agreed within 0.05 eV on a centre and 1 point on a share nine times in ten, but another choice of orbitals often changes a share by 10 to 60% of itself, and typically moves a centre by 0.1 eV, or by 0.3 for an early metal's d and 0.7 for a metal's p."}, "notes": ["Our DFT code projects the states on free atoms' orbitals, made orthogonal by Löwdin's method, and our own script averages over energy, so counts and shares are approximate.", "A shell's centre is the mean energy of the middle 80% of its filled states, over all its element's atoms, and its marks are the means around their 10% and 90% points. Its count includes its share of the bonds, so a formally empty shell has one too.", "Energies are from the Fermi level, and states are counted down to −12 eV, or −17 for V 3d and S 3p. A shell may have gaps between its marks, so its centre is a mean and needn't be a level. Weight in a distant band can pull a mark far out, and the centre too.", "Densities of states are of both spins, and are converged to about 5%, except beside narrow peaks and in dips. Those at the Fermi level are averaged over about 0.1 eV, so beside a steep edge they take in its tail.", "The rest of the states lies in shells that aren't named, such as most elements' outer s, or in no orbital, as between the atoms. Most metals' empty p shells aren't projected on, so their neighbours' counts and shares take in part of that weight.", "The remaining notes are on the crystal's structure and ground state.", "Without a U, r²SCAN can turn an insulating sulfide or selenide with moments into a metal, as r²SCAN did GaV₄S₈ in our tests, though most such metals had no gap in HSE06 either.", "r²SCAN can give a metal moments that are too large, or that the real one lacks, and can choose the wrong order."], "structure": {"cell": {"a": 9.852}, "sites": [["Ag", "4a", 0, 0, 0], ["V", "16e", 0.388, 0.388, 0.388], ["S", "16e", 0.1404, 0.1404, 0.1404], ["S", "16e", 0.6246, 0.6246, 0.6246]], "relaxed_in": "r²SCAN", "starting_structure": "a calculated one from the Alexandria database"}, "values": {"filled_shells": {"Ag 4d": {"electrons_per_atom": 9.6, "centre_eV": -3.96, "lower_mark_eV": -5.3, "upper_mark_eV": -1.6}, "V 3d": {"electrons_per_atom": 3.7, "centre_eV": -2.35, "lower_mark_eV": -6.1, "upper_mark_eV": -0.4}, "S 3p": {"electrons_per_atom": 4.6, "centre_eV": -3.26, "lower_mark_eV": -5.3, "upper_mark_eV": -1.1}}, "states_at_the_fermi_level_per_eV_per_atom": 0.74, "mean_states_per_eV_per_atom_in_ranges_from_the_fermi_level": {"−1.5 to 0 eV": 0.57, "−0.3 to 0 eV": 0.66, "0 to 0.3 eV": 0.26, "0 to 1.5 eV": 0.52}, "shares_at_the_fermi_level_percent": {"V 3d": 49, "S 3p": 40, "Ag 4d": 7, "the rest": 4}, "states_at_the_fermi_level_per_eV_per_atom_of_its_element": {"Ag 4d": 0.68, "V 3d": 1.2, "S 3p": 0.48}}, "ground_state": {"method": "r²SCAN", "program": "our DFT code", "energy_above_hull_meV_per_atom": 32, "magnetic_order": "ferromagnetic"}, "notes_on_the_results": {"notes": ["Within 1.5 eV of the Fermi level the density of states, per eV and atom and averaged over about 0.1 eV, is highest (1.04) at +0.65 eV. It stays above half of that from +0.53 to +0.78 eV. Unaveraged, it is under 0.002, as in a gap or a very light band, from about +0.23 to +0.53 eV.", "The remaining notes are on the crystal's structure and ground state.", "Another structure of this formula, one from Alexandria in space group C2/m, lies 20 meV per atom below the crystal.", "The ground state's Fermi level lies about 0.2 eV below a gap of about 0.3 eV, with 1 hole between them for every 13 atoms."]}, "run_times": {"this_property": ["Our DFT code, r²SCAN single point with density of states (13 atoms, 6×6×6 k-mesh, 12×12×12 k-mesh for the density of states, spin-polarised): 57 s on 16 vCPUs (Intel Xeon)."]}}